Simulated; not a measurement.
{"property": "the formation energy and dipole of a step, from a vicinal face", "crystal": "bcc Mo", "terrace": "(100)", "step": "the step along [010]", "vicinal_face": "(501)", "PBEsol_sizes_ang": {"terraces' width": 7.82, "step's period": 3.13, "step's height": 1.56}, "series": ["The step along [010] on Mo(100), by the terraces' width", "The step along [010] between (100) terraces, on the (501) faces of bcc crystals, by the crystal"], "method": "Plane-wave PAW DFT in VASP 6.6.1, in r²SCAN+rVV10, PBEsol, RPBE and LDA, with the dataset Mo_pv (made for PBE), a cutoff of 400 eV and 0.3 eV of first-order Methfessel–Paxton smearing, from which the energies are extrapolated to none. In rVV10, b is 11.95. PBEsol relaxed the atoms, keeping their symmetry, until no force passed 0.006 eV/Å, with rough real-space projectors and 33 k-points in the whole zone. Each method's energy is a single point on that structure, stretched to the method's own bulk lattice, on 161 k-points in PBEsol and as dense a mesh in the others. Each slab's energy includes a small correction for the truncation of its Ewald sum. The runs have no spin. There is no spin–orbit, zero-point or thermal term. No reconstruction was tried, though some real faces and edges have one.", "definitions": "A vicinal face is a regular staircase of terraces and steps, each one layer high. The step's energy is the face's energy less that of its terraces, for each period or length of step, so it includes the steps' interaction at this spacing. The terraces' part is read from a straight line through the energies of relaxed flat slabs of 5 to 17 layers, whose single points have 1250 k-points, at as many Mo atoms for the area projected on the terrace. That fit, and the mean that gives the terrace's work function, weight the thicker slabs more. The dipole is the fall in the work function from the flat terrace's, times the face's area for each period of step and the vacuum's permittivity, and is positive with its positive end outward. Each slab was cut from the bulk crystal with a centre of inversion, so that its two faces are alike, and no atom is held. Lengths are in Å, and atoms are listed from the outermost in. Neighbours are those within 3.25 Å as cut. An atom's move and the mean change in its distances to them are from the slab as cut. Its d centre is the mean energy of its filled d states, relative to the Fermi level.", "known_errors": "This method missed our check against 13 measured step energies, some of which are free energies at high temperature. r²SCAN+rVV10's median error was 17% (PBEsol 11%, LDA 14%, RPBE 41%), within our mark of 20%, but only 61% of clearly different pairs came in the right order, where we asked for 80%. Its eight values on Cu, Ag, Pt and Pb were all within 20%, and two on TiN(100) within 31%. On Nb(110) it was five times the measured value, whose surface probably held oxygen. Its dipoles were 28% under the measured one on Cu(111), and 76% under on Pt(111). In PBEsol tests, steps' energies on Cu(111), Cu(100), Ru(0001), Mo(110) and Ir(111) stayed within ±1.5% in slabs 16 to 24 Å thick. Al's were up to 17% higher at 18 Å than at 24 Å with a denser k-mesh and wider smearing, and their dipoles were up to 3.5 times as large, or of the other sign. From 24 to 36 Å, four of Al's then stayed within ±3%, though their dipoles still moved by 10 to 28%. One on Ir(110) varied by ±9% from 18 to 30 Å, one on Pb(100) by ±10% from 18 to 24 Å, and one on Pb(111) by ±13% from 18 to 36 Å. On wide terraces of Cu and Ag, a k-mesh 1.7 times as dense each way moved them by 1 to 3%. Relaxing in each method moved those on Cu, Ru, Mo and TiN(100) by at most 0.5%. None of 13 steps found a lower structure when shaken in a cell twice as long.", "step_energy_meV_per_period": {"r²SCAN+rVV10": 15, "PBEsol": 39, "RPBE": 12, "LDA": 47}, "step_energy_meV_per_ang": {"r²SCAN+rVV10": 4.6, "PBEsol": 12.6, "RPBE": 3.8, "LDA": 15.0}, "agreement": "The methods agree on its sign, and their range is 123% of their mean.", "changes_in_PBEsol's_energy_per_period_in_numerical_checks": {"a slab about 13 Å thick in place of 18": "-1 meV (2%)", "a k-mesh about 1.25 times as coarse each way": "+0 meV (1%)", "the two flat slabs of the nearest thicknesses in place of the line through all": "+5 meV (12%)"}, "trial_with_spin": "In r²SCAN+rVV10, on the relaxation's k-mesh and begun with 1 μB on each transition-metal atom, the thinner slab kept no moment over 0.05 μB.", "vicinal_face's_surface_energy_J_per_m2": {"r²SCAN+rVV10": 3.787, "PBEsol": 3.547, "RPBE": 2.989, "LDA": 3.658}, "vicinal_face's_work_function_eV": {"r²SCAN+rVV10": 3.91, "PBEsol": 3.93, "RPBE": 3.65, "LDA": 4.16}, "step_dipole_debye_per_period": {"r²SCAN+rVV10": 0.012, "PBEsol": 0.03, "RPBE": 0.01, "LDA": 0.036}, "change_in_PBEsol's_dipole_on_the_thinner_slab": "+0.000 debye (1%)", "in_PBEsol": {"missing_neighbours_per_period_beyond_the_terraces'": 1.0, "estimate_from_the_terrace's_energy_and_square_roots_of_neighbour_counts_meV_per_period": 394, "fall_in_the_step's_energy_by_relaxation_meV_per_period": 81, "slab": {"face": "(501)", "atoms": {"Mo": 29}, "thickness_in_the_terrace's_layers": 11.6, "cell_ang": [[3.128, 0.0, 0.0], [1.564, 7.975, 0.0], [0.0, 0.0, 29.2]], "upper_face's_atoms_that_lack_neighbours": ["Mo at 1.56 3.15 22.98; 8 neighbours; moved by +0.00 +0.08 -0.21; bonds -3.2%; d centre -2.09 eV", "Mo at 1.56 0.01 22.40; 9 neighbours; moved by +0.00 +0.01 -0.17; bonds -2.2%; d centre -2.00 eV", "Mo at 3.13 4.85 21.97; 11 neighbours; moved by +0.00 -0.05 +0.01; bonds -1.1%; d centre -2.46 eV", "Mo at 3.13 1.82 21.38; 13 neighbours; moved by +0.00 -0.02 +0.03; bonds -0.8%; d centre -2.87 eV", "Mo at 1.56 6.75 20.78; 13 neighbours; moved by +0.00 +0.01 +0.04; bonds -0.3%; d centre -2.79 eV"]}}, "terrace's_surface_energy_J_per_m2": {"r²SCAN+rVV10": 3.852, "PBEsol": 3.592, "RPBE": 3.04, "LDA": 3.699}, "terrace's_work_function_eV": {"r²SCAN+rVV10": 3.92, "PBEsol": 3.97, "RPBE": 3.67, "LDA": 4.21}, "bulk_lattices_ang": {"r²SCAN+rVV10": {"a": 3.149}, "PBEsol": {"a": 3.128}, "RPBE": {"a": 3.174}, "LDA": {"a": 3.113}}, "doubts": ["Some of these results are doubtful; see the notes after them."], "notes_on_the_results": {"doubts": ["A numerical check moves PBEsol's 39 meV by 5 meV, so the values may be off by about as much."]}, "run_times": ["r²SCAN+rVV10 fit of a bulk lattice, in VASP (1 atoms): 108 s on 16 vCPUs (AMD EPYC).", "PBEsol fit of a bulk lattice, in VASP (1 atoms): 34 s on 16 vCPUs (AMD EPYC).", "RPBE fit of a bulk lattice, in VASP (1 atoms): 27 s on 16 vCPUs (Intel Xeon).", "LDA fit of a bulk lattice, in VASP (1 atoms): 26 s on 16 vCPUs (Intel Xeon).", "PBEsol relaxation of a slab, in VASP, 15 runs (5 to 29 atoms): 96 to 1,713 s each on 16 vCPUs (AMD EPYC).", "r²SCAN+rVV10 single point of a slab, in VASP, 16 runs (5 to 29 atoms): 284 to 2,930 s each on 16 vCPUs (AMD EPYC, Intel Xeon).", "PBEsol single point of a slab, in VASP, 19 runs (5 to 29 atoms): 77 to 1,753 s each on 16 vCPUs (AMD EPYC, Intel Xeon).", "RPBE single point of a slab, in VASP, 18 runs (5 to 29 atoms): 126 to 2,100 s each on 16 vCPUs (AMD EPYC, Intel Xeon).", "LDA single point of a slab, in VASP, 18 runs (5 to 29 atoms): 86 to 1,624 s each on 16 vCPUs (AMD EPYC, Intel Xeon)."]}